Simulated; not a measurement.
{"formula": "NaAlMo2O8", "space_group": "P-3m1", "property": "band gap", "method": {"name": "HSE06, without phonons or spin–orbit coupling, but for the values that name the coupling", "program": "dft"}, "notes": ["HSE06's band edges were sought on its k-mesh, at points where the ground state's bands lie at or near their edges, and where its own levels pointed to a narrower gap. So a place that symmetry doesn't fix is usually taken from those bands, and is only rough.", "Coordinates of k are in the reciprocal axes of the conventional cell."], "caution": "The crystal's structure or ground state is in some doubt; see the notes after the results.", "structure": {"cell": {"a": 5.547, "c": 6.258}, "sites": [["Na", "1a", 0, 0, 0], ["Al", "1b", 0, 0, 0.5], ["Mo", "2d", "1/3", "2/3", 0.2324], ["O", "2d", "1/3", "2/3", 0.958], ["O", "6i", 0.1571, 0.8429, 0.3197]], "relaxed_in": "r²SCAN", "starting_structure": "a calculated one from the Alexandria database"}, "values": {"band_gap_eV": 5.34, "gap_type": "indirect", "valence_top_at": "Γ", "conduction_bottom_at": "near k = (0, 0.3, 0.3)", "least_direct_gap_eV": 5.42, "least_direct_gap_at": "near k = (0, 0.04, 0.31)", "band_gap_with_spin_orbit_eV": 5.34}, "measured": ["Measured on NaAl(MoO4)2 (monoclinic, C2/c): optical gap 4.5 eV (ceramic, diffuse reflectance)."], "ground_state": {"method": "r²SCAN", "program": "dft", "energy_above_hull_meV_per_atom": 8, "band_gap_eV": 4.27, "magnetic_order": "none"}, "notes_on_the_results": {"notes": ["Spin–orbit coupling doesn't change the gap in r²SCAN on this structure, and so is taken not to change HSE06's.", "The remaining notes are on the crystal's structure and ground state.", "The crystal lies 8 meV per atom above another structure of this formula, a measured one (COD 2201756) in space group C2/c."], "on_the_method": {"known_error": "In our tests on 35 oxides of early transition metals to which it gave over 4 eV, HSE06's gap was always wider than the measured one, mostly an edge of absorption, by 1.0 eV on average."}}, "run_times": {"this_property": ["HSE06 single point with band energies (12 atoms, 36 k-points, bands at 5 k-points): 16 s on 16 vCPUs (Intel Xeon).", "r²SCAN+SOC single point with band energies (12 atoms, 4×4×4 k-mesh, with a search for the band edges over many further k-points): 12 s on 16 vCPUs (Intel Xeon).", "Together these used 7.5 vCPU-minutes.", "Of these, the runs added for a study of the band edges with spin–orbit coupling (methods run: r²SCAN+SOC) used 3.2 vCPU-minutes.", "A calculation may also rest on runs that weren't added for it."]}}